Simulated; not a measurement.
{"formula": "Li2C6H4O8S2·2H2O", "space_group": "P-1", "property": "Seebeck coefficient against doping and temperature", "of": {"carriers": "holes"}, "method": {"name": "Boltzmann equation at a constant relaxation time, on r²SCAN's bands with spin–orbit coupling and without rVV10", "program": "The DFT code and BoltzTraP2 26.3.1", "known_error": "In our only tests with gaps over 1 eV in r²SCAN, on three oxides and TiCoSb, whose gaps reach 2.2 eV, it fell short of all 14 measured coefficients, typically by a third. Our checks add no k-points between the lines that a note describes, so a value can occasionally be off by several times what they show, above all where many bands cross near an edge, as in a supercell."}, "notes": ["Each mass is that of one parabolic band with as many holes and the same conductivity or Seebeck coefficient.", "While one sign of carrier conducts, the coefficient depends on how the relaxation time changes with energy, and not on its length. The second set of values has scattering in proportion to the density of states, which in doped crystals missed measurements by more, nearly always falling short, and sometimes had the wrong sign.", "The highest power factor is sought among the dopings of 10¹⁷ to 10²¹ per cm³ that give the coefficient the carriers' own sign, and leave the Fermi level within 0.5 eV of the gap.", "Doping only moves the Fermi level in the static crystal's bands, which is crude at 10²¹ per cm³. Phonon drag and polarons are left out, and whether the crystal can be so doped or so heated isn't calculated.", "The remaining notes are on the crystal's structure and ground state.", "The gap in r²SCAN+rVV10 is typically 20 to 30% too narrow, by our tests."], "caution": "Some of these results are doubtful; see the notes after them.", "structure": {"cell": {"a": 4.686, "b": 7.057, "c": 8.341, "alpha": 92.62, "beta": 95.51, "gamma": 101.29}, "sites": [["Li", "2i", 0.1804, 0.3529, 0.4726], ["H", "2i", 0.0032, 0.0753, 0.2818], ["H", "2i", 0.2344, 0.9757, 0.6078], ["H", "2i", 0.3348, 0.8078, 0.9541], ["H", "2i", 0.3718, 0.7324, 0.6853], ["C", "2i", 0.4065, 0.6729, 0.9729], ["C", "2i", 0.4048, 0.5984, 0.1241], ["C", "2i", 0.5022, 0.5744, 0.8471], ["O", "2i", 0.11, 0.8623, 0.6471], ["O", "2i", 0.0796, 0.5903, 0.3586], ["O", "2i", 0.1892, 0.8893, 0.2162], ["O", "2i", 0.4387, 0.2068, 0.5987], ["O", "2i", 0.5074, 0.641, 0.6972], ["S", "2i", 0.298, 0.7291, 0.2853]], "relaxed_in": "r²SCAN+rVV10", "starting_structure": "a measured one from the Crystallography Open Database"}, "values": {"net_doping_per_cm3": [1e+18, 1e+19, 1e+20, 1e+21], "seebeck_coefficient_microvolt_per_K": {"300 K": [736, 538, 339, 137], "600 K": [761, 562, 363, 156], "900 K": [766, 568, 368, 160]}, "seebeck_coefficient_with_scattering_by_density_of_states_microvolt_per_K": {"300 K": [726, 527, 328, 128], "600 K": [758, 560, 361, 156], "900 K": [767, 568, 369, 162]}, "seebeck_coefficient_by_axis_microvolt_per_K": {"best conducting": {"300 K": [726, 527, 328, 126], "600 K": [755, 556, 357, 152], "900 K": [763, 565, 365, 158]}, "second": {"300 K": [764, 566, 367, 162], "600 K": [774, 575, 376, 166], "900 K": [772, 574, 374, 164]}, "third": {"300 K": [732, 533, 334, 132], "600 K": [757, 559, 359, 153], "900 K": [764, 565, 366, 158]}}, "conductivity_over_relaxation_time_1e18_per_ohm_m_s": {"300 K": [0.0029, 0.029, 0.29, 2.5], "600 K": [0.0019, 0.019, 0.18, 1.6], "900 K": [0.0013, 0.013, 0.13, 1.2]}, "conductivity_over_relaxation_time_by_axis_1e18_per_ohm_m_s": {"best conducting": {"300 K": [0.0063, 0.063, 0.62, 5.2], "600 K": [0.0038, 0.038, 0.37, 3.2], "900 K": [0.0026, 0.026, 0.26, 2.3]}, "second": {"300 K": [0.0024, 0.024, 0.23, 2.3], "600 K": [0.0018, 0.018, 0.18, 1.6], "900 K": [0.0013, 0.013, 0.13, 1.2]}, "third": {"300 K": [4.6e-05, 0.00046, 0.0045, 0.039], "600 K": [2.8e-05, 0.00028, 0.0028, 0.025], "900 K": [2e-05, 0.0002, 0.002, 0.017]}}, "fermi_level_below_the_valence_band_top_eV": {"300 K": [-0.18, -0.12, -0.06, 0.01], "600 K": [-0.4, -0.28, -0.16, -0.03], "900 K": [-0.62, -0.44, -0.26, -0.07]}, "conductivity_mass_in_electron_masses": {"300 K": [9.7, 9.7, 9.8, 11], "600 K": [15, 15, 15, 17], "900 K": [21, 21, 21, 24]}, "seebeck_mass_in_electron_masses": {"300 K": [6.5, 6.5, 6.4, 5.4], "600 K": [4.0, 4.0, 3.9, 3.2], "900 K": [2.8, 2.8, 2.7, 2.2]}, "highest_power_factor_over_relaxation_time_1e10_W_per_m_K2_s": {"300 K": 5.3, "600 K": 4.3, "900 K": 3.2}, "doping_at_that_power_factor_per_cm3": {"300 K": 5e+20, "600 K": 6e+20, "900 K": 6e+20}, "seebeck_coefficient_at_that_power_factor_microvolt_per_K": {"300 K": 191, "600 K": 203, "900 K": 204}, "gap_of_these_bands_eV": 3.38}, "ground_state": {"method": "r²SCAN+rVV10", "program": "dft", "energy_above_hull_meV_per_atom": 126, "magnetic_order": "none"}, "notes_on_the_results": {"notes": ["The holes are so heavy that they may hop rather than move in bands, which the calculation assumes.", "The bands have a gap of 3.38 eV, against a gap of 3.38 eV without spin–orbit coupling.", "Within 0.3 eV of their top, the valence bands have maxima at the zone-boundary point k = (0, 0, 0.5) (one valley). Here k is in the reciprocal axes of the conventional cell. Valleys with a barrier of under 15 meV between them count as one. Where two bands cross, the interpolation can make the crossing look like a valley.", "The sums count the calculated bands' states within 1.2 eV of the band edges, with BoltzTraP2's limit on the Fermi function's argument (fd._FD_XMAX) set to 60. For the second set, our script finds the mean squared velocity at each energy in bins of 0.005 meV, on up to eight randomly shifted k-meshes.", "BoltzTraP2 interpolated the bands from 322 k-points that symmetry leaves distinct, and misses further points near the edges by about 1 meV. The crystal's lattice planes lie up to 8.3 Å apart, so each k-point near a band edge was put on a line of 16 across the zone, at right angles to those planes. As a check, the sums were repeated with lines of half as many, and with a Fourier series that is smoother from one line to the next, each time with other random shifts. That changes the given tables of Seebeck coefficients and conductivities by 1% or less, with a coefficient's size taken as at least 86 μV/K and at most 500.", "The values without an axis are for grains of all orientations side by side. In so low a symmetry the axes are the conductivity's principal ones, which are found anew at each doping and temperature. It can conduct under 5% as well along the third as it does at best, so the coefficient there is of little use."]}, "run_times": {"this_property": ["r²SCAN single point, 2 runs (28 atoms): 6 s (40 k-points) and 15 s (160 k-points) on 16 vCPUs (AMD EPYC).", "r²SCAN single point with band energies, 2 runs (28 atoms, 40 k-points): 10 s (bands at 23 k-points) and 15 s (bands at 141 k-points) on 16 vCPUs (AMD EPYC).", "r²SCAN+SOC single point with band energies, 2 runs (28 atoms, 40 k-points): 34 s (bands at 82 k-points) and 37 s (bands at 36 k-points) on 16 vCPUs (AMD EPYC).", "r²SCAN+SOC single point with band energies (28 atoms, 40 k-points, bands at 246 k-points): 2.5 min on 16 vCPUs (Intel Xeon).", "BoltzTraP2, band interpolation and Boltzmann transport, 3 runs (28 atoms, 4 bands): from 7 s (162 irreducible k-points) to 11 s (322 irreducible k-points) on 4 vCPUs (AMD EPYC), summing to 26 s.", "BoltzTraP2, band interpolation and search for valleys (28 atoms, 4 bands, 82 irreducible k-points): 2 s on 4 vCPUs (Intel Xeon).", "Together these used 73 vCPU-minutes."]}}